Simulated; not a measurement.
{"formula": "Y2BiGaS6", "space_group": "P2_1/m", "property": "electric field gradients and quadrupole couplings", "method": {"name": "r²SCAN+rVV10", "program": "dft", "known_error": "In our tests on 74 crystals, 83 quadrupole couplings of various elements lay typically 10% from the measured ones, and within 25% four times in five, though small ones can be far off."}, "notes": ["The gradients are for atoms at rest. Vzz is the tensor's principal value of largest size. A coupling is the size of eQVzz/h, for the isotope's tabulated quadrupole moment Q (Stone, IAEA, INDC(NDS)-0833, 2021, and for Bi arXiv:2503.19488). A site's number counts its element's sites in the structure's order. The gradients are calculated with harder PAW data than usual, which can change the gradients at elements other than Bi by about a tenth.", "Spin–orbit coupling is left out, which can move the gradients at and beside Bi. In our tests it moved some heavy elements' by next to nothing, and Bi's in Bi₂Se₃ by over half.", "The remaining notes are on the crystal's structure and ground state.", "Without spin–orbit coupling, the gap in r²SCAN+rVV10 of a compound of Pb, Bi or Po can be far wider than the real one, as it is in PbTe and Bi₂Te₃.", "With spin–orbit coupling a gap in r²SCAN+rVV10 is usually too narrow, so it needn't be nearer the real one than the gap without."], "caution": "Some of these results are doubtful; see the notes after them.", "values": {"sites": {"Y1": {"Vzz_1e21_V_per_m2": 1.97, "asymmetry": 0.27}, "Y2": {"Vzz_1e21_V_per_m2": 2.82, "asymmetry": 0.3}, "Bi": {"Vzz_1e21_V_per_m2": -16.8, "asymmetry": 0.97, "Vzz_axis": "at 54° to its shortest bond (to S)", "isotope": "209Bi", "quadrupole_coupling_size_MHz": 172, "highest_NQR_line_MHz": 26.3}, "Ga": {"Vzz_1e21_V_per_m2": 3.89, "asymmetry": 0.77, "isotope": "69Ga", "quadrupole_coupling_size_MHz": 16.1, "highest_NQR_line_MHz": 8.8}, "S1": {"Vzz_1e21_V_per_m2": 7.46, "asymmetry": 0.26, "isotope": "33S", "quadrupole_coupling_size_MHz": 12.5, "highest_NQR_line_MHz": 6.33}, "S2": {"Vzz_1e21_V_per_m2": 11.4, "asymmetry": 0.77, "isotope": "33S", "quadrupole_coupling_size_MHz": 19.1, "highest_NQR_line_MHz": 10.5}, "S3": {"Vzz_1e21_V_per_m2": -11.5, "asymmetry": 0.39, "isotope": "33S", "quadrupole_coupling_size_MHz": 19.2, "highest_NQR_line_MHz": 9.86}, "S4": {"Vzz_1e21_V_per_m2": 7.67, "asymmetry": 0.33, "isotope": "33S", "quadrupole_coupling_size_MHz": 12.9, "highest_NQR_line_MHz": 6.55}, "S5": {"Vzz_1e21_V_per_m2": 1.46, "asymmetry": 0.85, "isotope": "33S", "quadrupole_coupling_size_MHz": 2.45, "highest_NQR_line_MHz": 1.37}, "S6": {"Vzz_1e21_V_per_m2": 10.2, "asymmetry": 0.04, "isotope": "33S", "quadrupole_coupling_size_MHz": 17.2, "highest_NQR_line_MHz": 8.58}}}, "structure": {"cell": {"a": 11.39, "b": 3.888, "c": 12.734, "beta": 116.54}, "sites": [["Y", "2e", 0.0591, 0.25, 0.1474], ["Y", "2e", 0.2571, 0.25, 0.7239], ["Bi", "2e", 0.4112, 0.25, 0.1111], ["Ga", "2e", 0.8224, 0.25, 0.5966], ["S", "2e", 0.0317, 0.25, 0.7572], ["S", "2e", 0.2723, 0.25, 0.3716], ["S", "2e", 0.499, 0.25, 0.7306], ["S", "2e", 0.6411, 0.25, 0.1032], ["S", "2e", 0.842, 0.25, 0.9369], ["S", "2e", 0.8453, 0.25, 0.4321]], "relaxed_in": "r²SCAN+rVV10", "starting_structure": "a calculated one from the Open Quantum Materials Database"}, "ground_state": {"method": "r²SCAN+rVV10", "program": "dft", "energy_above_hull_meV_per_atom": 44, "magnetic_order": "none"}, "notes_on_the_results": {"notes": ["By Löwdin's projections, Bi's p orbital along the axis of Vzz holds 0.76 electrons, and the two across it 0.70 each on average. These counts move charge from anions to cations, so they compare only between sites with like neighbours, and to about 0.03 electron. In our tests an imbalance of under 0.2 electron followed the gradient poorly.", "Where the asymmetry is near 1, Vzz's sign and axis say little."]}, "run_times": {"this_property": ["r²SCAN+rVV10 single point with electric field gradients (20 atoms, 84 k-points, 800 eV cutoff): 64 s on 16 vCPUs (AMD EPYC).", "r²SCAN+rVV10 single point (20 atoms, 84 k-points): 28 s on 16 vCPUs (AMD EPYC).", "Together these used 25 vCPU-minutes."]}}